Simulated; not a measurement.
{"formula": "Sc4PtGeO", "space_group": "Cmcm", "property": "relaxed structure and formation energy", "method": {"name": "r²SCAN", "program": "dft", "known_error": "On alloys and other crystals with few anions or none in our tests, it missed measured formation enthalpies by 0.05 eV per atom and volumes by 1.5% on average. Its competing phases and elements may have used any of our builds. Put on one zero, their energies agreed within 0.13 meV per atom in nine of ten, but about one magnetic run in fifty ended in another state."}, "notes": ["A learned potential took the relaxation's first steps, and DFT finished it. No distortion of lower symmetry was looked for, except any that an order of spins or orbitals brings, so the crystal may be unstable against one.", "The values with spin–orbit coupling rest on a further run, with no atom moved. All the others leave it out.", "The hull is built from a list of measured and predicted phases of these elements, in the same method. Most of those were relaxed by a learned potential and then loosely by DFT, which in a few left the potential's cell as it was.", "In our tests the cohesive energies of 22 transition metals missed by 0.4 eV per atom on average, and a compound carries its elements' errors in proportion.", "The states at the Fermi level are averaged over about 0.1 eV.", "A label such as Sc1 counts that element's sites, in the structure's order.", "Our list of phases has no other structure of this formula, so none was compared."], "structure": {"cell": {"a": 6.023, "b": 13.904, "c": 5.982}, "sites": [["Sc", "4c", 0, 0.0675, 0.25], ["Sc", "4c", 0, 0.4199, 0.25], ["Sc", "8d", 0.25, 0.25, 0], ["Pt", "4c", 0, 0.8831, 0.25], ["Ge", "4c", 0, 0.6155, 0.25], ["O", "4c", 0, 0.2542, 0.25]], "relaxed_in": "r²SCAN", "before_relaxation": {"source": "a calculated one from the Alexandria database", "space_group": "Cmcm", "cell": {"a": 6.044, "b": 14.023, "c": 6.01}, "sites": [["Sc", "4c", 0, 0.068, 0.25], ["Sc", "4c", 0, 0.42, 0.25], ["Sc", "8d", 0.25, 0.25, 0], ["Pt", "4c", 0, 0.8832, 0.25], ["Ge", "4c", 0, 0.6151, 0.25], ["O", "4c", 0, 0.2535, 0.25]]}}, "values": {"formation_energy_eV_per_atom": -1.624, "energy_above_hull_meV_per_atom": 84, "cohesive_energy_eV_per_atom": 5.7, "band_gap_eV": 0.0, "states_at_fermi_level_per_eV_per_atom": 0.32, "unenhanced_sommerfeld_coefficient_mJ_per_K2_per_mol_of_atoms": 0.77, "density_g_per_cm3": 6.15, "volume_Å3_per_atom": 17.89, "magnetic_order": "none", "formation_energy_with_spin_orbit_eV_per_atom": -1.624, "band_gap_with_spin_orbit_eV": 0.0, "states_at_fermi_level_with_spin_orbit_per_eV_per_atom": 0.35, "dimensions_of_bonding": 3, "is_polar": false, "nearest_neighbours_Å": {"Sc–O": 2.12, "Sc–Pt": 2.56, "Sc–Ge": 2.72}, "neighbours": {"Sc1": "3 Pt (1 at 2.56 and 2 at 3.07 Å), 1 O at 2.60 Å, 2 Ge at 3.08 Å and 8 Sc (4 at 3.31, 2 at 3.53 and 2 at 3.64 Å)", "Sc2": "1 O at 2.30 Å, 3 Ge (1 at 2.72 and 2 at 3.03 Å), 2 Pt at 3.05 Å and 8 Sc (4 at 3.18, 2 at 3.64 and 2 at 3.73 Å)", "Sc3": "2 O at 2.12 Å (180° apart), 2 Pt at 2.82 Å, 2 Ge at 2.83 Å and 8 Sc at 2.99 to 3.31 Å", "Pt": "9 Sc at 2.56 to 3.07 Å", "Ge": "9 Sc at 2.72 to 3.08 Å", "O": "6 Sc (4 at 2.12, 1 at 2.30 and 1 at 2.60 Å) [OSc₆ octahedron, uneven bonds]"}, "shortest_distances_of_other_pairs_Å": {"Pt–Ge": 3.72}, "lowest_mixture_of_other_formulas": [{"formula": "Sc4Pt2O", "space_group": "Fd-3m", "share_of_atoms": 0.5, "formation_energy_eV_per_atom": -1.799, "structure_is_by_analogy": true}, {"formula": "Sc5Ge3", "space_group": "P6_3/mcm", "share_of_atoms": 0.381, "formation_energy_eV_per_atom": -0.919, "structure_is_from": "the Materials Project"}, {"formula": "Sc2O3", "space_group": "Ia-3", "share_of_atoms": 0.119, "formation_energy_eV_per_atom": -3.857, "structure_is_from": "the Materials Project"}], "energy_above_that_mixture_meV_per_atom": 84}, "notes_on_the_results": {"notes": ["The formation energy is relative to hcp Sc (ferromagnetic in r²SCAN, unlike the real metal; the moments lower that metal by about 40 meV per Sc atom), fcc Pt, diamond Ge and O₂ molecules.", "No lower state came from starting with parallel spins."]}, "run_times": {"relaxation_and_ground_state": ["The learned potential PET-MAD, first guess at the structure, which DFT may not use (14 atoms): 14 s on 4 vCPUs (AMD EPYC).", "r²SCAN single point, 2 runs (14 atoms): 27 s (36 k-points, spin-polarised) and 27 s (144 k-points, light settings) on 4 vCPUs (Intel Xeon).", "r²SCAN single point, 3 runs (14 atoms): from 14 s (144 k-points, spin-polarised, light settings) to 26 s (420 k-points) on 16 vCPUs (Intel Xeon), summing to 57 s.", "r²SCAN relaxation (14 atoms, 160 k-points, 5 steps): 23 s on 16 vCPUs (Intel Xeon).", "r²SCAN single point with band energies (14 atoms, 200 k-points, bands at 166 k-points): 29 s on 16 vCPUs (Intel Xeon).", "r²SCAN single point with density of states (14 atoms, 90 k-points, 720-point k-mesh for the density of states): 13 s on 16 vCPUs (Intel Xeon).", "r²SCAN+SOC single point with density of states (14 atoms, 90 k-points, 720-point k-mesh for the density of states): 57 s on 16 vCPUs (Intel Xeon).", "Together these used 52 vCPU-minutes."]}}